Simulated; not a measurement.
{"formula": "ZrNb2N", "space_group": "P4/nmm", "property": "relaxed structure and formation energy", "method": {"name": "r²SCAN", "program": "dft", "known_error": "On compounds other than oxides and halides in our tests, it missed measured formation enthalpies by 0.06 eV per atom and volumes by 1.6% on average. Its competing phases and elements may have used any of our builds. Put on one zero, their energies agreed within 0.13 meV per atom in nine of ten, but about one magnetic run in fifty ended in another state."}, "notes": ["A learned potential took the relaxation's first steps, and DFT finished it. No distortion of lower symmetry was looked for, except any that an order of spins or orbitals brings, so the crystal may be unstable against one.", "The hull is built from a list of measured and predicted phases of these elements, in the same method. Most of those were relaxed by a learned potential and then loosely by DFT, which in a few left the potential's cell as it was.", "In our tests the cohesive energies of 22 transition metals missed by 0.4 eV per atom on average, and a compound carries its elements' errors in proportion.", "The states at the Fermi level are averaged over about 0.1 eV.", "A label such as Nb1 counts that element's sites, in the structure's order.", "The formation energy is relative to ω-Zr (lower in r²SCAN than its usual form), bcc Nb and N₂ molecules.", "Our list of phases has no other structure of this formula, so none was compared."], "structure": {"origin_choice": 2, "cell": {"a": 3.314, "c": 11.199}, "sites": [["Zr", "2c", 0.25, 0.25, 0.0996], ["Nb", "2c", 0.25, 0.25, 0.4256], ["Nb", "2c", 0.25, 0.25, 0.7119], ["N", "2c", 0.25, 0.25, 0.9022]], "relaxed_in": "r²SCAN", "before_relaxation": {"source": "a calculated one from the Alexandria database", "space_group": "P4/nmm", "origin_choice": 2, "cell": {"a": 3.332, "c": 11.279}, "sites": [["Zr", "2c", 0.25, 0.25, 0.0988], ["Nb", "2c", 0.25, 0.25, 0.4259], ["Nb", "2c", 0.25, 0.25, 0.7116], ["N", "2c", 0.25, 0.25, 0.9012]]}}, "values": {"formation_energy_eV_per_atom": -0.926, "energy_above_hull_meV_per_atom": 50, "cohesive_energy_eV_per_atom": 6.76, "band_gap_eV": 0.0, "states_at_fermi_level_per_eV_per_atom": 0.52, "unenhanced_sommerfeld_coefficient_mJ_per_K2_per_mol_of_atoms": 1.23, "density_g_per_cm3": 7.86, "volume_Å3_per_atom": 15.38, "magnetic_order": "none", "dimensions_of_bonding": 3, "is_polar": false, "nearest_neighbours_Å": {"Nb–N": 2.13, "Zr–N": 2.21, "Nb–Nb": 2.8}, "neighbours": {"Zr": "5 N (1 at 2.21 and 4 at 2.34 Å), 5 Nb (4 at 3.15 and 1 at 3.65 Å) and 8 Zr (4 at 3.24 and 4 at 3.31 Å)", "Nb1": "13 Nb at 2.80 to 3.31 Å and 1 Zr at 3.65 Å", "Nb2": "1 N at 2.13 Å, 9 Nb (4 at 2.80, 1 at 3.21 and 4 at 3.31 Å) and 4 Zr at 3.15 Å", "N": "1 Nb at 2.13 Å and 5 Zr (1 at 2.21 and 4 at 2.34 Å) [NNbZr₅ octahedron]"}, "lowest_mixture_of_other_formulas": [{"formula": "ZrN", "space_group": "P6_3/mmc", "share_of_atoms": 0.5, "formation_energy_eV_per_atom": -1.953, "structure_is_from": "our own calculations"}, {"formula": "Nb", "share_of_atoms": 0.5}], "energy_above_that_mixture_meV_per_atom": 50}, "notes_on_the_results": {"notes": ["Through its 5 N, Zr shares edges with 8 Zr, and corners with 4 Zr (Zr–N–Zr 179°). That count leaves out Nb.", "The ZrN in the mixture lies 16 meV per atom below a measured form, which is in space group Fm-3m (COD 1538058).", "No lower state came from starting with parallel or opposed spins. The first, coarse run had moments, which died in the relaxation."]}, "run_times": {"relaxation_and_ground_state": ["The learned potential PET-MAD, first guess at the structure, which DFT may not use (8 atoms): 13 s on 4 vCPUs (Intel Xeon).", "r²SCAN single point, 9 runs: from 7 s (8 atoms, 256 k-points, light settings) to 19 s (16 atoms, 128 k-points, spin-polarised, light settings) on 4 vCPUs (AMD EPYC), summing to 1.8 min.", "r²SCAN single point, 2 runs (16 atoms, 128 k-points, spin-polarised, light settings): 11 to 12 s each on 16 vCPUs (AMD EPYC).", "r²SCAN relaxation, 3 runs (8 atoms): from 9 s (726 k-points, 4 steps) to 12 s (324 k-points, spin-polarised, 6 steps) on 16 vCPUs (AMD EPYC), summing to 32 s.", "r²SCAN single point with band energies (8 atoms, 392 k-points, bands at 164 k-points): 15 s on 4 vCPUs (AMD EPYC).", "Together these used 24 vCPU-minutes."]}}